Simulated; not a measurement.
{"material": "amorphous SiO₂/largely crystalline HfO₂ with an oxide layer of Mo, at 3.6×10¹⁴ cations/cm²", "family": "thinner and thicker dipole layers between amorphous silica and largely crystalline hafnia", "design": {"dopant": "Mo", "codopant": null, "share": 50, "cations": 4}, "added_cations_1e14_per_cm2": {"Mo": 3.63}, "method": "Learned potentials made this structure. NEP89 quenched the two films, and PET-MAD relaxed them, and then, with every mass set to 25 u, melted the middle of the stack at 5000 K, held it at 3200 K for 4.5 ps, cooled it to 1400 K in 9 ps and then to 100 K, and relaxed it. r²SCAN at 500 eV (PAW, Γ point, dipole correction) then relaxed it for up to 12 steps, towards 0.12 eV/Å. Atoms tagged 0 stayed where the potentials put them, and those tagged 2 moved as one body. The undoped stacks' and crystalline oxides' values were calculated beforehand in the DFT code, with the same PAW files. A threshold shift is the vacuum step of a blank, which is the same stack with a layer of HfO₂, less this stack's. The blank's layer has as many cations as this one. What HSE06 adds to the blank is taken from a blank with eight. No cell was tested for whether bonds still join the silica to the hafnia.", "check_against_measurements": "At this dose the method failed its check. With La, Al and Y, mean shifts from the blank were 0.165 V off, where predicting no shift gives 0.166, though the three came out in the measured order. From the stack with no layer, which wasn't the check's zero, they were 0.05 V off. The measured values were interpolated or scaled from other doses, and the other elements and quantities are unchecked at this one. No measured shift was compared for Mo.", "limits": "There is no silicon channel, gate metal or fixed charge, and the layer was put at the interface by hand. The potentials have no explicit long-range electrostatics. PET-MAD's energies favour large dipoles more than r²SCAN's do, so it probably exaggerates differences between layers. The slab's free faces can set its gap. The melt's height is fixed by an assumed volume for each oxide, which the added thickness mostly repeats.", "note": "This is one small glass. Its step scatters from glass to glass by 0.6 to 1.2 V, depending on the layer, so only the mean of many is a prediction. A state's shares are as the DFT code divides it among the atoms, and another division would give other shares.", "zero_of_the_shifts": "The blank only adds HfO₂ to HfO₂, which should shift nothing, yet its vacuum step lies 0.21 ± 0.05 V from that of the stack with no layer, for an unknown cause. So the zero of these shifts is unsure by about that much, and those from the blank were mostly more negative than the measured ones. This layer's mean shift is negative from the blank and positive from the stack with no layer, so the calculation doesn't show which way it moves a threshold.", "r2SCAN": {"vacuum_step_hafnia_less_silica_eV": -0.527, "slab_gap_eV": 1.604, "highest_filled_state_shares": {"Si": 0.0, "O": 0.95, "Hf": 0.05, "Mo": 0.0}, "lowest_empty_state_shares": {"Si": 0.01, "O": 0.38, "Hf": 0.03, "Mo": 0.58}, "threshold_shift_V": -1.293, "largest_force_left_eV_per_angstrom": 0.112, "dopants": {"Mo": {"effective_coordination_number": 4.28, "oxygen_bond_angstrom": 1.81, "share_of_its_oxygens_on_Si": 0.33, "share_of_its_oxygens_on_Hf": 0.44}}, "Si_O_Si_bridges": 44, "oxygens_on_one_Si": 8, "O_O_bonds": 0}, "structure_from_the_learned_potentials": {"cell_angstrom": [10.5, 10.5, 29.0], "elements": "Si Si Si O O O O O Si O O O O O O O O O Si O Si O O O Si O O O O O Si O Si O O Si Si O Si Si Si O O O Si O O O Si O O Si O Si Si O O O O O O O O Si O O O Si Si O Si Si Hf O O Hf Hf O Hf O O O O O O Hf O Hf O Hf Hf O O Hf Hf O O O O Hf O O Hf O O O O Hf Hf Hf O Hf O O O O O Hf O O O O O Hf O Hf Hf O Hf O O O Hf O Hf O O O O O Hf O O O Mo Mo O O O Mo O Mo O O O O O O O O", "tags": "1010001100100101101101001010101101011000111101100110110100011001010110001221222122211212222212121222111211211122111121211121212211112222212111211111111111111111", "positions_angstrom": [[6.383, 7.543, 13.371], [5.356, 6.507, 6.067], [5.548, 1.471, 9.406], [4.18, 5.397, 5.906], [1.628, 4.806, 5.834], [1.114, 8.47, 8.001], [4.534, 1.994, 10.599], [4.91, 10.129, 12.196], [8.049, 5.33, 6.279], [6.78, 2.412, 8.732], [9.6, 1.981, 13.27], [6.089, 2.103, 6.215], [2.906, 4.525, 8.13], [3.013, 3.019, 12.422], [0.042, 10.028, 6.202], [8.162, 3.366, 11.646], [5.617, 6.496, 12.389], [6.75, 5.894, 5.473], [3.048, 5.594, 9.382], [6.894, 8.77, 12.374], [1.043, 8.726, 6.409], [5.494, 7.674, 10.033], [2.514, 9.02, 5.849], [9.442, 9.755, 8.535], [0.564, 1.025, 9.761], [4.476, 9.098, 7.753], [4.664, 8.975, 17.732], [7.927, 3.803, 6.787], [3.568, 4.384, 14.792], [8.487, 1.21, 6.984], [8.378, 4.916, 11.164], [1.835, 1.961, 10.19], [0.017, 8.71, 9.159], [9.013, 5.843, 12.3], [3.513, 2.834, 6.193], [2.752, 4.248, 13.439], [8.727, 1.869, 11.838], [0.571, 7.324, 5.748], [4.574, 1.642, 6.566], [4.758, 7.742, 8.587], [3.047, 1.862, 11.279], [9.755, 1.474, 10.656], [6.227, 0.1, 10.047], [2.615, 0.447, 11.981], [0.358, 5.767, 6.187], [0.779, 6.888, 12.862], [0.763, 9.886, 10.102], [5.62, 6.753, 7.649], [9.351, 6.058, 8.713], [1.868, 5.973, 10.482], [9.252, 4.87, 9.792], [4.083, 9.208, 6.172], [4.392, 5.258, 10.271], [2.081, 6.74, 11.938], [9.804, 0.37, 7.406], [9.724, 7.398, 9.6], [4.896, 7.964, 5.448], [0.142, 5.61, 7.808], [4.504, 1.344, 8.171], [7.53, 0.801, 12.104], [3.308, 9.496, 14.069], [0.369, 1.413, 8.111], [4.37, 0.25, 5.748], [5.61, 6.208, 10.802], [9.456, 5.36, 5.452], [5.314, 7.541, 14.643], [3.315, 7.041, 8.753], [3.401, 9.624, 12.452], [6.429, 10.168, 11.645], [8.207, 6.273, 7.599], [3.06, 4.377, 6.507], [7.349, 2.369, 7.195], [4.782, 10.37, 19.44], [9.904, 5.204, 23.496], [6.408, 8.011, 23.552], [8.052, 10.303, 19.418], [1.158, 9.162, 23.12], [9.906, 10.454, 23.497], [8.155, 3.912, 23.125], [1.146, 4.024, 13.886], [1.156, 7.692, 21.73], [1.155, 5.168, 21.538], [2.905, 5.204, 23.492], [9.699, 3.934, 19.157], [8.137, 6.648, 17.861], [2.906, 1.328, 22.022], [10.006, 7.269, 15.528], [8.158, 9.161, 23.125], [6.403, 2.762, 23.552], [6.405, 1.325, 22.027], [1.156, 3.912, 23.12], [8.154, 2.441, 21.738], [6.974, 3.816, 18.664], [2.907, 6.578, 22.022], [8.089, 5.221, 19.42], [4.664, 10.418, 21.539], [8.417, 1.089, 17.754], [2.907, 8.014, 23.547], [4.662, 5.168, 21.54], [4.656, 3.912, 23.122], [6.096, 4.748, 15.985], [7.445, 9.324, 17.486], [1.095, 9.996, 19.392], [8.157, 7.691, 21.736], [8.99, 4.446, 14.697], [6.806, 1.97, 15.912], [8.155, 5.165, 21.542], [2.945, 7.54, 18.275], [6.339, 7.617, 18.288], [2.941, 1.939, 17.925], [4.659, 7.692, 21.734], [9.904, 1.326, 22.025], [2.964, 9.075, 19.624], [2.875, 8.199, 11.83], [7.727, 7.047, 14.105], [6.517, 6.43, 19.888], [8.155, 10.416, 21.542], [4.596, 5.865, 15.69], [6.406, 5.202, 23.499], [9.891, 1.038, 19.892], [6.475, 1.022, 19.953], [9.551, 8.772, 13.229], [1.154, 10.417, 21.538], [10.099, 7.433, 17.756], [9.909, 8.014, 23.548], [5.827, 3.204, 17.244], [4.66, 9.162, 23.123], [1.154, 2.441, 21.731], [10.138, 2.22, 18.25], [3.893, 3.599, 17.36], [1.255, 8.637, 17.838], [1.154, 6.133, 17.727], [6.408, 6.576, 22.026], [4.657, 2.443, 21.733], [9.905, 6.577, 22.024], [6.407, 10.452, 23.501], [2.908, 10.455, 23.491], [1.108, 0.845, 17.907], [2.904, 2.764, 23.546], [2.692, 6.289, 19.828], [1.088, 5.043, 19.421], [2.998, 1.125, 19.789], [9.906, 2.764, 23.549], [3.168, 7.743, 16.075], [10.127, 3.236, 14.504], [4.009, 9.353, 15.772], [9.707, 9.032, 19.13], [3.139, 0.22, 16.4], [4.725, 6.47, 17.64], [9.586, 7.193, 13.748], [1.515, 3.253, 18.61], [7.371, 0.286, 16.242], [5.722, 10.04, 15.53], [9.977, 6.387, 19.758], [2.995, 5.677, 12.742], [4.912, 1.31, 17.958], [6.98, 5.448, 10.519], [10.35, 2.573, 16.121], [6.384, 9.026, 19.719], [8.537, 10.463, 15.096]]}, "structure_after_r2SCAN": {"cell_angstrom": [10.5, 10.5, 29.0], "elements": "Si Si Si O O O O O Si O O O O O O O O O Si O Si O O O Si O O O O O Si O Si O O Si Si O Si Si Si O O O Si O O O Si O O Si O Si Si O O O O O O O O Si O O O Si Si O Si Si Hf O O Hf Hf O Hf O O O O O O Hf O Hf O Hf Hf O O Hf Hf O O O O Hf O O Hf O O O O Hf Hf Hf O Hf O O O O O Hf O O O O O Hf O Hf Hf O Hf O O O Hf O Hf O O O O O Hf O O O Mo Mo O O O Mo O Mo O O O O O O O O", "tags": "1010001100100101101101001010101101011000111101100110110100011001010110001221222122211212222212121222111211211122111121211121212211112222212111211111111111111111", "positions_angstrom": [[6.451, 7.482, 13.306], [5.356, 6.507, 6.067], [5.579, 1.437, 9.38], [4.18, 5.397, 5.906], [1.628, 4.806, 5.834], [1.114, 8.47, 8.001], [4.587, 1.929, 10.593], [4.908, 10.016, 11.944], [8.049, 5.33, 6.279], [6.78, 2.412, 8.732], [9.55, 2.0, 13.154], [6.089, 2.103, 6.215], [2.906, 4.525, 8.13], [2.998, 3.051, 12.257], [0.042, 10.028, 6.202], [8.052, 3.295, 11.503], [5.667, 6.437, 12.34], [6.75, 5.894, 5.473], [3.076, 5.576, 9.359], [6.918, 8.724, 12.314], [1.043, 8.726, 6.409], [5.51, 7.677, 10.02], [2.514, 9.02, 5.849], [9.442, 9.755, 8.535], [0.574, 1.004, 9.74], [4.476, 9.098, 7.753], [4.906, 8.749, 17.434], [7.927, 3.803, 6.787], [3.552, 4.196, 14.66], [8.487, 1.21, 6.984], [8.375, 4.839, 11.086], [1.88, 1.891, 10.13], [0.017, 8.71, 9.159], [9.058, 5.677, 12.257], [3.513, 2.834, 6.193], [2.734, 4.233, 13.311], [8.684, 1.833, 11.745], [0.571, 7.324, 5.748], [4.574, 1.642, 6.566], [4.758, 7.742, 8.587], [3.077, 1.817, 11.223], [9.754, 1.464, 10.596], [6.299, 0.053, 9.927], [2.649, 0.436, 11.995], [0.358, 5.767, 6.187], [0.814, 6.83, 12.724], [0.768, 9.872, 10.099], [5.62, 6.753, 7.649], [9.351, 6.058, 8.713], [1.886, 5.871, 10.441], [9.276, 4.823, 9.738], [4.083, 9.208, 6.172], [4.434, 5.247, 10.223], [2.128, 6.703, 11.843], [9.804, 0.37, 7.406], [9.726, 7.394, 9.601], [4.896, 7.964, 5.448], [0.142, 5.61, 7.808], [4.504, 1.344, 8.171], [7.518, 0.739, 12.019], [3.445, 9.272, 13.884], [0.369, 1.413, 8.111], [4.37, 0.25, 5.748], [5.646, 6.196, 10.75], [9.456, 5.36, 5.452], [5.417, 7.417, 14.595], [3.315, 7.041, 8.753], [3.418, 9.549, 12.302], [6.455, 10.09, 11.524], [8.207, 6.273, 7.599], [3.06, 4.377, 6.507], [7.349, 2.369, 7.195], [5.018, 10.149, 19.142], [10.135, 4.948, 23.191], [6.639, 7.755, 23.246], [8.274, 10.073, 19.112], [1.389, 8.906, 22.815], [10.137, 10.198, 23.192], [8.386, 3.656, 22.82], [1.116, 4.072, 13.689], [1.387, 7.436, 21.425], [1.386, 4.912, 21.233], [3.136, 4.948, 23.187], [9.938, 3.687, 18.926], [8.361, 6.404, 17.566], [3.137, 1.072, 21.717], [10.137, 7.231, 15.334], [8.389, 8.905, 22.82], [6.634, 2.506, 23.247], [6.636, 1.069, 21.722], [1.387, 3.656, 22.815], [8.385, 2.185, 21.433], [7.256, 3.585, 18.305], [3.138, 6.322, 21.717], [8.333, 4.984, 19.124], [4.896, 10.162, 21.234], [8.636, 0.869, 17.465], [3.138, 7.758, 23.242], [4.892, 4.912, 21.235], [4.888, 3.656, 22.817], [6.227, 4.525, 15.658], [7.668, 9.1, 17.168], [1.321, 9.799, 19.097], [8.388, 7.435, 21.431], [9.001, 4.412, 14.709], [7.08, 1.779, 15.6], [8.386, 4.909, 21.237], [3.144, 7.316, 18.032], [6.582, 7.367, 17.994], [3.172, 1.73, 17.617], [4.89, 7.436, 21.429], [10.135, 1.07, 21.72], [3.21, 8.863, 19.335], [2.86, 8.167, 11.615], [7.8, 6.985, 14.011], [6.754, 6.183, 19.582], [8.386, 10.16, 21.237], [4.695, 5.614, 15.522], [6.636, 4.946, 23.194], [10.13, 0.791, 19.596], [6.703, 0.789, 19.639], [9.56, 8.662, 12.966], [1.386, 10.161, 21.233], [10.309, 7.236, 17.513], [10.14, 7.758, 23.243], [6.057, 2.97, 16.941], [4.891, 8.906, 22.818], [1.385, 2.185, 21.426], [10.35, 1.996, 17.976], [4.13, 3.406, 17.094], [1.468, 8.426, 17.596], [1.357, 5.918, 17.445], [6.638, 6.32, 21.721], [4.888, 2.187, 21.428], [10.136, 6.321, 21.719], [6.638, 10.196, 23.196], [3.138, 10.199, 23.186], [1.323, 0.635, 17.604], [3.135, 2.508, 23.241], [2.909, 6.034, 19.543], [1.303, 4.804, 19.122], [3.225, 0.902, 19.471], [10.138, 2.508, 23.244], [3.305, 7.519, 15.875], [10.142, 3.24, 14.364], [4.224, 9.099, 15.561], [9.92, 8.808, 18.866], [3.373, -0.004, 16.169], [4.926, 6.241, 17.427], [9.64, 7.118, 13.587], [1.724, 3.038, 18.267], [7.58, 0.072, 15.938], [5.932, 9.854, 15.232], [10.195, 6.152, 19.464], [3.058, 5.703, 12.718], [5.155, 1.095, 17.647], [7.031, 5.486, 10.431], [10.508, 2.451, 15.886], [6.612, 8.788, 19.408], [8.771, 10.265, 14.813]]}, "run_times": ["melt and quench of 2 cells with the learned potential PET-MAD, 64 runs (160 atoms): 2,015 to 5,347 s each on 4 vCPUs (AMD EPYC, Intel Xeon).", "r²SCAN relaxation, 128 runs (160 atoms): 120 to 696 s each on 16 vCPUs (AMD EPYC, Intel Xeon).", "HSE06 single point, 4 runs (160 atoms): 704 to 788 s each on 16 vCPUs (AMD EPYC, Intel Xeon)."]}